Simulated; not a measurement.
{"formula": "BaPd2Ge", "space_group": "Cmcm", "property": "Bader charges", "method": {"name": "r²SCAN, with Bader's analysis of the density", "program": "our DFT code", "known_error": "In our tests on over 100 crystals, our DFT code's and VASP's mean charges of an element differed by 0.01 e in the median, and by about 0.3 e at most, in perchlorates, where our DFT code's match a calculation with all the electrons."}, "notes": ["A Bader charge is not an oxidation state: in a salt it's usually smaller, and in an alloy it also counts how the atoms share the space.", "Our own script averages the atoms' charges, and gives any maximum of the density on a bond between two like atoms of a non-metal or metalloid to those atoms.", "Electrons between the atoms, as in an electride, count as an atom's unless the density has a maximum there."], "values": {"mean_charges_e": {"Ba": 1.26, "Pd": -0.61, "Ge": -0.05}, "mean_basin_volumes_Å3": {"Ba": 28.3, "Pd": 23.6, "Ge": 18.6}}, "structure": {"cell": {"a": 4.307, "b": 12.288, "c": 7.111}, "sites": [["Ba", "4c", 0, 0.07, 0.25], ["Pd", "8f", 0, 0.3143, 0.0581], ["Ge", "4c", 0, 0.7942, 0.25]], "relaxed_in": "r²SCAN", "starting_structure": "a calculated one from the Alexandria database"}, "ground_state": {"method": "r²SCAN", "program": "our DFT code", "energy_above_hull_meV_per_atom": 55, "magnetic_order": "none"}, "notes_on_the_results": {"notes": ["The remaining notes are on the crystal's structure and ground state.", "Another structure of this formula, one from Alexandria in space group Pmmn, lies 32 meV per atom below the crystal."]}, "run_times": {"this_property": ["Our DFT code, r²SCAN single point with Bader charges (8 atoms, 480 k-points): 54 s on 4 vCPUs (Intel Xeon)."]}}